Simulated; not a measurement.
{"formula": "VCo5Ni6", "space_group": "Immm", "property": "band gap", "method": {"name": "HSE06, without phonons or spin–orbit coupling", "program": "dft", "known_error": "In our tests HSE06 closed several narrow gaps, of up to 0.3 eV, and an optical one of 0.75 eV. A zero can also be false where the real crystal has a lower symmetry."}, "notes": ["The remaining notes are on the crystal's structure and ground state.", "r²SCAN puts the magnetic metals Cr, Fe and Co too low in energy beside many of their compounds, so one that has been made can seem unstable, most of all where that element is among its competing phases.", "r²SCAN can give a metal moments that are too large, or that the real one lacks, and can choose the wrong order."], "caution": "Some of these results are doubtful; see the notes after them.", "structure": {"cell": {"a": 3.381, "b": 7.243, "c": 10.58}, "sites": [["V", "2a", 0, 0, 0], ["Co", "2d", 0.5, 0, 0.5], ["Co", "4i", 0, 0, 0.3358], ["Co", "4j", 0.5, 0, 0.1686], ["Ni", "4h", 0, 0.2504, 0.5], ["Ni", "8l", 0, 0.2496, 0.1673]], "relaxed_in": "r²SCAN", "starting_structure": "a calculated one from the Alexandria database"}, "values": {"band_gap_eV": 0.0}, "ground_state": {"method": "r²SCAN", "program": "dft", "energy_above_hull_meV_per_atom": 49, "band_gap_eV": 0.0, "magnetic_order": "ferrimagnetic"}, "notes_on_the_results": {"notes": ["Neither spin has a gap at the Fermi level in HSE06.", "The moments change markedly in HSE06: one on V is 1.70 μB, against 0.74 μB in r²SCAN.", "In a metal a hybrid usually overstates the moments of d electrons, so the larger moment needn't be the right one."]}, "run_times": {"this_property": ["HSE06 single point with band energies (12 atoms, 135 k-points, bands at 16 k-points, spin-polarised): 2.4 min on 16 vCPUs (Intel Xeon).", "HSE06 single point (12 atoms, 135 k-points, spin-polarised): 95 s on 16 vCPUs (Intel Xeon).", "Together these used 63 vCPU-minutes."]}}